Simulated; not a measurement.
{"formula": "CaZnGe", "space_group": "P4/nmm", "property": "relaxed structure and formation energy", "method": {"name": "r²SCAN", "program": "dft", "known_error": "On alloys and other crystals with few anions or none in our tests, it missed measured formation enthalpies by 0.05 eV per atom and volumes by 1.5% on average. Its competing phases and elements may have used any of our builds. Put on one zero, their energies agreed within 0.13 meV per atom in nine of ten, but about one magnetic run in fifty ended in another state."}, "notes": ["A learned potential took the relaxation's first steps, and DFT finished it. No distortion of lower symmetry was looked for, except any that an order of spins or orbitals brings, so the crystal may be unstable against one.", "The hull is built from a list of measured and predicted phases of these elements, in the same method. Most of those were relaxed by a learned potential and then loosely by DFT, which in a few left the potential's cell as it was.", "The states at the Fermi level are averaged over about 0.1 eV.", "The formation energy is relative to fcc Ca, hcp Zn and diamond Ge."], "structure": {"origin_choice": 2, "cell": {"a": 4.249, "c": 6.965}, "sites": [["Ca", "2c", 0.25, 0.25, 0.3235], ["Zn", "2a", 0.75, 0.25, 0], ["Ge", "2c", 0.25, 0.25, 0.7755]], "relaxed_in": "r²SCAN", "before_relaxation": {"source": "a calculated one from the Alexandria database", "space_group": "P4/nmm", "origin_choice": 2, "cell": {"a": 4.276, "c": 7.029}, "sites": [["Ca", "2c", 0.25, 0.25, 0.3244], ["Zn", "2a", 0.75, 0.25, 0], ["Ge", "2c", 0.25, 0.25, 0.7716]]}}, "values": {"formation_energy_eV_per_atom": -0.569, "energy_above_hull_meV_per_atom": 55, "cohesive_energy_eV_per_atom": 3.05, "band_gap_eV": 0.0, "states_at_fermi_level_per_eV_per_atom": 0.14, "unenhanced_sommerfeld_coefficient_mJ_per_K2_per_mol_of_atoms": 0.33, "density_g_per_cm3": 4.7, "volume_Å3_per_atom": 20.96, "magnetic_order": "none", "dimensions_of_bonding": 3, "is_polar": false, "nearest_neighbours_Å": {"Zn–Ge": 2.64, "Ca–Ge": 3.08}, "neighbours": {"Ca": "5 Ge (4 at 3.08 and 1 at 3.15 Å), 4 Zn at 3.10 Å and 4 Ca at 3.88 Å [1 more Ge at 3.82 Å]", "Zn": "4 Ge at 2.64 Å, 4 Zn at 3.00 Å and 4 Ca at 3.10 Å", "Ge": "4 Zn at 2.64 Å and 5 Ca (4 at 3.08 and 1 at 3.15 Å)"}, "lowest_mixture_of_other_formulas": [{"formula": "Ca3Zn2Ge3", "space_group": "Cmcm", "share_of_atoms": 0.805, "formation_energy_eV_per_atom": -0.608, "structure_is_from": "Alexandria"}, {"formula": "Ca4Zn51", "space_group": "R-3", "share_of_atoms": 0.108, "formation_energy_eV_per_atom": -0.196, "structure_is_from": "the Materials Project"}, {"formula": "Ca3Zn4Ge4", "space_group": "Immm", "share_of_atoms": 0.087, "formation_energy_eV_per_atom": -0.498, "structure_is_from": "Alexandria"}], "energy_above_that_mixture_meV_per_atom": -15}, "notes_on_the_results": {"notes": ["The crystal lies 55 meV per atom above another structure of this formula, one from the Materials Project in space group P6_3/mmc. That structure has a formation energy of −0.624 eV per atom and 21.6 Å³ per atom, and is listed with 6 atoms in its primitive cell. On its own mesh of k-points, that structure's gap is zero in r²SCAN. The Materials Project or the COD lists a sample in that space group.", "No lower state came from starting with parallel spins.", "It has no gap, as the valence and conduction bands overlap, by at least 0.64 eV."]}, "run_times": {"relaxation_and_ground_state": ["The learned potential PET-MAD, first guess at the structure, which DFT may not use (6 atoms): 11 s on 4 vCPUs (AMD EPYC).", "r²SCAN single point, 5 runs (6 atoms): from 9 s (294 k-points, light settings) to 15 s (640 k-points) on 4 vCPUs (Intel Xeon), summing to 65 s.", "r²SCAN relaxation (6 atoms, 294 k-points, 5 steps): 17 s on 4 vCPUs (Intel Xeon).", "r²SCAN single point with band energies, 3 runs (6 atoms, 384 k-points): from 12 s (bands at 13 k-points) to 18 s (bands at 179 k-points) on 4 vCPUs (Intel Xeon), summing to 42 s.", "r²SCAN single point with band energies (6 atoms, 384 k-points, bands at 514 k-points): 9 s on 16 vCPUs (Intel Xeon).", "Together these used 11 vCPU-minutes."]}}